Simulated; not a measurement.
{"material": "HfO2 with Pb on 6.25% of the cation sites and compensating vacancies on 3.12% of the O sites, stress-free", "series": ["HfO2 with 2 X on cation sites and 2 anion vacancies, in a cell of 32 formula units, stress-free: the element X changes", "Fluorite oxides with 2 Pb on cation sites and 2 anion vacancies, in a cell of 32 formula units, stress-free: the host changes", "HfO2 with n Pb on cation sites and n anion vacancies, in a cell of 32 formula units, stress-free: the number n changes"], "method": "Plane-wave PAW DFT in our DFT code, with static nuclei, in a neutral periodic cell of 32 formula units, Hf30Pb2O62. Structures were searched with the learned potential PET-MAD, which also proposed the steps, and relaxed on r²SCAN+rVV10's forces at the k-point (¼, ¼, ¼). Values in r²SCAN, PBEsol and LDA are each relaxed again in that functional, on its own lattice, and HSE06's are single points on the r²SCAN+rVV10 structures. Energies, gaps and charges are taken on four k-points that include Γ, after a search for lower electronic states, which also tries spin in the main method, and in the others if the gap is narrow. A gap is between the last filled and the first empty level there, a defect's included. The smooth cutoff is centred at 570 eV, or 510 eV in HSE06. The cell's edges are free and its angles held, but for the monoclinic phase's own. The polar phase's long axis is a, its polar and spacer layers alternate along b, and its polar axis is c. Space groups are those of the pure oxides. Each phase was tested for a plateau by relaxing its atoms further, towards 0.001 eV/Å, and then its cell if they moved, and any fall of over 0.5 meV per formula unit was kept. The cations are in one fixed quasi-random arrangement. Coordinations are Hoppe's effective ones, with their weighted bond lengths. PET-MAD tried each compensating vacancy or guest anion on each site in turn, separately in each stress-free phase. With several such vacancies that reaches only a few of their arrangements, so a phase's lowest one may lie several to tens of meV per formula unit under the one that is given. The search for the tetragonal phase leans against forms in which Hf and Zr lose their eighth bond, and of two searches for a sevenfold phase, one that keeps it whole is preferred to one that half collapses. Two cells' levels are lined up by the mean electrostatic potential at their O atoms. There is no vibrational, surface or interface energy.", "known_errors": ["The checks against measurements give mean differences, for r²SCAN+rVV10 unless another method is named. Our marks were set beforehand. A value's is in brackets, and changes between compositions or stresses have to be within 50% of their size, with 80% going the right way.", "The polar phase's lattice constants, against measured ones of HfO2 with Ce, Y or Zr and of ZrO2: 0.6% off on 16 values (mark 1%). This met our marks.", "The HSE06 gap, against a film of Hf0.5Zr0.5O2: 6% too high on 1 value (mark 10%). This met our marks.", "The tetragonal phase's energy over the monoclinic's at 0 K, against the heats of that change in hot HfO2 and ZrO2: 28% too high on 2 values (mark 30%); the change is 98% off. This missed our marks.", "Whether the dopants with which one lab found a high remanent polarisation (Y, La, Sr, Ba, Nd, Sm and Er) favour polar over monoclinic HfO2, at 6.25%, more than those with a low one (Al, Ga, In, Mg, Co and Ni): 42 of 42 pairs go the right way. This met our marks. The order within either group wasn't tested.", "Which way HfO2's phases move with more Y, Sr, Ba, Mg or Ce, against experiment: 5 of 6 go the right way. This met our marks. The wrong one is Mg's.", "Other dopants weren't checked, nor the effects of vacancies or strain.", "VASP's r²SCAN+rVV10 differs by 6% on 23 energies (of 36 meV per formula unit on average).", "In undoped crystals, on 33 energies (of 47 meV per formula unit on average), the differences from the RPA are 6% for r²SCAN+rVV10, 33% for r²SCAN, 13% for PBEsol, 35% for LDA and 50% for HSE06.", "A doped cell's stress-free phases are searched twice, the second time harder. So a lower form may remain.", "Another quasi-random arrangement of the dopants changed 84 energies between phases by 24% on average, and 28 meV per formula unit at most."], "doubts": ["Some of these results are doubtful; see the notes after them."], "energy_over_the_polar_phase_meV_per_formula_unit": {"monoclinic (P2₁/c)": {"r²SCAN+rVV10": -8.3, "r²SCAN": -24.4, "PBEsol": -24.5, "LDA": -13.9, "HSE06": -33.7, "methods_agree_on_the_sign": "yes"}, "antipolar orthorhombic (Pbca)": {"r²SCAN+rVV10": -19.4, "r²SCAN": -15.4, "PBEsol": -16.9, "LDA": -19.2, "HSE06": -12.6, "methods_agree_on_the_sign": "yes"}, "tetragonal (P4₂/nmc)": {"r²SCAN+rVV10": 21.9, "r²SCAN": 19.8, "PBEsol": 14.4, "LDA": 12.9, "HSE06": 12.1, "methods_agree_on_the_sign": "yes"}, "non-polar orthorhombic (Pbcn)": {"r²SCAN+rVV10": 76.1, "r²SCAN": 36.2, "PBEsol": 71.6, "HSE06": 16.7, "methods_agree_on_the_sign": "yes among these, but there is no value in LDA"}}, "lowest_of_these": {"r²SCAN+rVV10": "antipolar", "r²SCAN": "monoclinic", "PBEsol": "monoclinic", "LDA": "antipolar", "HSE06": "monoclinic"}, "r²SCAN+rVV10_over_the_polar_phase_in_two_other_quasi_random_arrangements_searched_once_meV_per_formula_unit": [{"monoclinic": -16.7, "antipolar": -28.8, "tetragonal": 28.0, "Pbcn": 38.9}, {"monoclinic": -15.4, "antipolar": -11.9, "tetragonal": 12.6, "Pbcn": 58.3}], "changes": {"from": "HfO2, stress-free", "the monoclinic (P2₁/c) phase's energy over the polar phase's, in meV per formula unit": {"r²SCAN+rVV10": 35.9, "r²SCAN": 37.3, "PBEsol": 36.3, "LDA": 35.7, "HSE06": 35.6, "methods_agree_on_the_sign": "yes"}, "the antipolar orthorhombic (Pbca) phase's energy over the polar phase's, in meV per formula unit": {"r²SCAN+rVV10": 0.4, "r²SCAN": 0.6, "PBEsol": -0.2, "LDA": -0.6, "HSE06": 0.8, "methods_agree_on_the_sign": "too close to tell"}, "the tetragonal (P4₂/nmc) phase's energy over the polar phase's, in meV per formula unit": {"r²SCAN+rVV10": -59.4, "r²SCAN": -62.9, "PBEsol": -60.9, "LDA": -55.4, "HSE06": -65.1, "methods_agree_on_the_sign": "yes"}, "the non-polar orthorhombic (Pbcn) phase's energy over the polar phase's, in meV per formula unit": {"r²SCAN+rVV10": 10.2, "r²SCAN": 15.8, "PBEsol": 9.0, "HSE06": 20.8, "methods_agree_on_the_sign": "yes among these, but there is no value in LDA"}, "the polar phase's gap, in eV": {"r²SCAN+rVV10": -1.68, "r²SCAN": -1.65, "PBEsol": -1.53, "LDA": -1.54, "HSE06": -2.09, "methods_agree_on_the_sign": "yes"}, "the polar phase's last filled and first empty levels, in eV": {"HSE06": [0.78, -1.31]}}, "phases": {"polar orthorhombic (Pca2₁)": {"search": "PET-MAD relaxed 219 starts, of which 200 kept this phase, and r²SCAN+rVV10 refined 2.", "r²SCAN+rVV10": {"a_b_c_A": [5.262, 5.008, 5.079], "volume_per_cation_site_A3": 33.46, "by_element": {"Pb": {"coordination": 5.5, "bond_A": 2.416, "bader_charge_e": 1.36}, "Hf": {"coordination": 6.6, "bond_A": 2.125, "bader_charge_e": 2.72}, "O": {"coordination": 3.3, "bond_A": 2.128, "bader_charge_e": -1.36}}, "mean_anion_shifts_from_fluorite_A": {"tetragonal_along_a": 0.353, "polar_along_c": 0.284, "antipolar_along_c": 0.292}, "rms_shift_from_the_pure_phase_A": 0.14}, "r²SCAN": {"a_b_c_A": [5.28, 5.023, 5.097]}, "PBEsol": {"a_b_c_A": [5.26, 5.009, 5.079]}, "LDA": {"a_b_c_A": [5.211, 4.967, 5.032]}, "gap_eV": {"r²SCAN+rVV10": 3.3, "r²SCAN": 3.33, "PBEsol": 2.85, "LDA": 2.83, "HSE06": 4.05}, "lowest_sites_found": [{"what": "anion vacancy", "bonded_sites": ["Hf", "Hf", "Pb"], "nearest_dopant_A": 2.0, "nearest_vacancy_A": 6.9}, {"what": "anion vacancy", "bonded_sites": ["Hf", "Hf", "Pb"], "nearest_dopant_A": 2.0, "nearest_vacancy_A": 6.9}]}, "monoclinic (P2₁/c)": {"search": "PET-MAD relaxed 171 starts, of which 171 kept this phase, and r²SCAN+rVV10 refined 6.", "r²SCAN+rVV10": {"a_b_c_A": [5.302, 5.097, 5.176], "angles_deg": [90.0, 90.0, 98.6], "volume_per_cation_site_A3": 34.58, "by_element": {"Pb": {"coordination": 4.2, "bond_A": 2.329, "bader_charge_e": 1.34}, "Hf": {"coordination": 6.6, "bond_A": 2.121, "bader_charge_e": 2.71}, "O": {"coordination": 3.3, "bond_A": 2.125, "bader_charge_e": -1.36}}}, "r²SCAN": {"a_b_c_A": [5.329, 5.119, 5.179], "angles_deg": [90.0, 90.0, 98.7]}, "PBEsol": {"a_b_c_A": [5.305, 5.101, 5.175], "angles_deg": [90.0, 90.0, 98.9]}, "LDA": {"a_b_c_A": [5.251, 5.053, 5.137], "angles_deg": [90.0, 90.0, 98.9]}, "gap_eV": {"r²SCAN+rVV10": 3.42, "r²SCAN": 3.43, "PBEsol": 2.97, "LDA": 2.95, "HSE06": 4.14}, "last_filled_and_first_empty_levels'_shifts_from_the_polar_phase_eV": {"HSE06": [-0.05, 0.04]}, "lowest_sites_found": [{"what": "anion vacancy", "bonded_sites": ["Hf", "Hf", "Pb"], "nearest_dopant_A": 2.1, "nearest_vacancy_A": 4.7}, {"what": "anion vacancy", "bonded_sites": ["Hf", "Hf", "Pb"], "nearest_dopant_A": 2.0, "nearest_vacancy_A": 4.7}]}, "antipolar orthorhombic (Pbca)": {"search": "PET-MAD relaxed 171 starts, of which 158 kept this phase, and r²SCAN+rVV10 refined 2.", "r²SCAN+rVV10": {"a_b_c_A": [5.246, 4.976, 5.088], "volume_per_cation_site_A3": 33.21, "by_element": {"Pb": {"coordination": 5.5, "bond_A": 2.423, "bader_charge_e": 1.36}, "Hf": {"coordination": 6.7, "bond_A": 2.128, "bader_charge_e": 2.72}, "O": {"coordination": 3.3, "bond_A": 2.13, "bader_charge_e": -1.36}}}, "r²SCAN": {"a_b_c_A": [5.258, 4.995, 5.105]}, "PBEsol": {"a_b_c_A": [5.244, 4.978, 5.088]}, "LDA": {"a_b_c_A": [5.201, 4.933, 5.041]}, "gap_eV": {"r²SCAN+rVV10": 3.39, "r²SCAN": 3.41, "PBEsol": 2.95, "LDA": 2.96, "HSE06": 4.14}, "last_filled_and_first_empty_levels'_shifts_from_the_polar_phase_eV": {"HSE06": [-0.03, 0.07]}, "lowest_sites_found": [{"what": "anion vacancy", "bonded_sites": ["Hf", "Hf", "Pb"], "nearest_dopant_A": 2.0, "nearest_vacancy_A": 6.5}, {"what": "anion vacancy", "bonded_sites": ["Hf", "Hf", "Pb"], "nearest_dopant_A": 2.0, "nearest_vacancy_A": 6.5}]}, "tetragonal (P4₂/nmc)": {"search": "PET-MAD relaxed 251 starts, of which 192 kept this phase, and r²SCAN+rVV10 refined 18.", "r²SCAN+rVV10": {"a_b_c_A": [5.159, 5.11, 5.099], "volume_per_cation_site_A3": 33.6, "by_element": {"Pb": {"coordination": 6.0, "bond_A": 2.444, "bader_charge_e": 1.41}, "Hf": {"coordination": 6.6, "bond_A": 2.131, "bader_charge_e": 2.73}, "O": {"coordination": 3.4, "bond_A": 2.138, "bader_charge_e": -1.37}}, "rms_shift_from_the_pure_phase_A": 0.4, "share_of_Hf_and_Zr_with_eight_bonds_of_those_that_vacancies_allow": 0.31}, "r²SCAN": {"a_b_c_A": [5.179, 5.123, 5.111]}, "PBEsol": {"a_b_c_A": [5.155, 5.108, 5.099]}, "LDA": {"a_b_c_A": [5.105, 5.064, 5.056]}, "gap_eV": {"r²SCAN+rVV10": 3.91, "r²SCAN": 3.95, "PBEsol": 3.47, "LDA": 3.41, "HSE06": 4.73}, "last_filled_and_first_empty_levels'_shifts_from_the_polar_phase_eV": {"HSE06": [0.32, 1.0]}, "lowest_sites_found": [{"what": "anion vacancy", "bonded_sites": ["Hf", "Hf", "Hf", "Pb"], "nearest_dopant_A": 2.1, "nearest_vacancy_A": 5.7}, {"what": "anion vacancy", "bonded_sites": ["Hf", "Hf", "Hf", "Pb"], "nearest_dopant_A": 2.1, "nearest_vacancy_A": 5.7}]}, "non-polar orthorhombic (Pbcn)": {"search": "PET-MAD relaxed 187 starts, of which 180 kept this phase, and r²SCAN+rVV10 refined 6.", "r²SCAN+rVV10": {"a_b_c_A": [5.648, 4.947, 5.2], "volume_per_cation_site_A3": 36.33, "by_element": {"Pb": {"coordination": 5.0, "bond_A": 2.39, "bader_charge_e": 1.37}, "Hf": {"coordination": 5.7, "bond_A": 2.076, "bader_charge_e": 2.73}, "O": {"coordination": 2.8, "bond_A": 2.081, "bader_charge_e": -1.36}}}, "r²SCAN": {"a_b_c_A": [5.708, 4.938, 5.23]}, "PBEsol": {"a_b_c_A": [5.651, 4.951, 5.2]}, "gap_eV": {"r²SCAN+rVV10": 3.77, "r²SCAN": 3.82, "PBEsol": 3.3, "HSE06": 4.49}, "last_filled_and_first_empty_levels'_shifts_from_the_polar_phase_eV": {"HSE06": [-0.23, 0.2]}, "lowest_sites_found": [{"what": "anion vacancy", "bonded_sites": ["Hf", "Hf", "Pb"], "nearest_dopant_A": 2.0, "nearest_vacancy_A": 7.2}, {"what": "anion vacancy", "bonded_sites": ["Hf", "Hf", "Pb"], "nearest_dopant_A": 2.0, "nearest_vacancy_A": 7.2}]}}, "r²SCAN+rVV10_structure_of_the_polar_phase": {"cell_A": [[10.524, 0.0, 0.0], [0.0, 10.016, 0.0], [0.0, 0.0, 10.158]], "fractional_positions": {"Pb": "0.9928 0.9694 0.9958; 0.2521 0.4760 0.2507", "Hf": "0.0187 0.0121 0.4984; 0.9837 0.2434 0.2463; 0.9811 0.2455 0.7526; 0.0159 0.5188 0.0024; 0.0185 0.5081 0.4977; 0.9887 0.7389 0.2543; 0.9886 0.7358 0.7324; 0.2323 0.0182 0.2524; 0.2327 0.0074 0.7501; 0.2552 0.2358 0.9838; 0.2675 0.2382 0.5076; 0.2317 0.5111 0.7490; 0.2689 0.7454 0.0018; 0.2685 0.7428 0.4959; 0.5148 0.0152 0.0033; 0.5190 0.0099 0.5028; 0.4989 0.2385 0.2599; 0.4840 0.2450 0.7526; 0.5105 0.5119 0.9975; 0.5167 0.5147 0.4997; 0.4837 0.7475 0.2514; 0.4816 0.7448 0.7494; 0.7404 0.0123 0.2478; 0.7337 0.0136 0.7483; 0.7651 0.2479 0.0000; 0.7707 0.2445 0.5010; 0.7334 0.5105 0.2529; 0.7330 0.5130 0.7523; 0.7505 0.7391 0.0091; 0.7669 0.7447 0.5009", "O": "0.1441 0.1660 0.1341; 0.1191 0.1543 0.3782; 0.1323 0.1457 0.6260; 0.1169 0.1518 0.8710; 0.0472 0.4179 0.1777; 0.1839 0.4099 0.4605; 0.0615 0.4187 0.6888; 0.1837 0.4182 0.9373; 0.1205 0.6700 0.1142; 0.1212 0.6435 0.3731; 0.1328 0.6488 0.6198; 0.1140 0.6525 0.8681; 0.0655 0.9211 0.2115; 0.1899 0.9187 0.4390; 0.0646 0.9129 0.6851; 0.1982 0.9130 0.9273; 0.3856 0.1360 0.1249; 0.3723 0.1088 0.3746; 0.3865 0.1074 0.6262; 0.3670 0.1052 0.8735; 0.4310 0.3446 0.4281; 0.3144 0.3378 0.6905; 0.4274 0.3436 0.9341; 0.3936 0.6255 0.1167; 0.3767 0.6137 0.3770; 0.3813 0.6053 0.6246; 0.3641 0.6093 0.8724; 0.3222 0.8564 0.1770; 0.4356 0.8455 0.4310; 0.3177 0.8410 0.6782; 0.4429 0.8453 0.9275; 0.6359 0.1475 0.1273; 0.6234 0.1448 0.3774; 0.6340 0.1506 0.6261; 0.6111 0.1472 0.8785; 0.5506 0.4135 0.1811; 0.6793 0.4098 0.4287; 0.5658 0.4160 0.6842; 0.6818 0.4183 0.9317; 0.6312 0.6437 0.1291; 0.6203 0.6501 0.3763; 0.6339 0.6480 0.6266; 0.6133 0.6488 0.8766; 0.5721 0.9139 0.1784; 0.6875 0.9131 0.4298; 0.5684 0.9123 0.6795; 0.6963 0.9167 0.9332; 0.8814 0.1146 0.1231; 0.8705 0.1052 0.3744; 0.8846 0.1086 0.6224; 0.8534 0.1258 0.8650; 0.8070 0.3404 0.1843; 0.9325 0.3425 0.4284; 0.8143 0.3467 0.6763; 0.9266 0.3562 0.9260; 0.8752 0.6076 0.1237; 0.8666 0.6074 0.3737; 0.8817 0.6037 0.6227; 0.8672 0.6399 0.8761; 0.8227 0.8446 0.1750; 0.9379 0.8361 0.4414; 0.8195 0.8436 0.6852"}}, "notes_on_the_results": {"doubts": ["The cell that is listed as tetragonal is so only on average. It has distorted with the cell's own period, and only 31% of the Hf and Zr that could have eight bonds keep them. An undistorted tetragonal phase would lie higher.", "In LDA, the Pbcn phase relaxed to a structure nearer to the polar phase. It ended 0.14 Å rms from the pure polar phase, with 0 atoms over 0.7 Å from its sites, and 8% of the way to another variant of it."]}, "run_times": ["one phase's search with PET-MAD, and its r²SCAN+rVV10 relaxations in our DFT code, 20 runs (94 atoms): 299 to 6,026 s each on 8 vCPUs (AMD EPYC, Intel Xeon).", "tighter r²SCAN+rVV10 relaxations of the phases in our DFT code, 15 runs (94 atoms): 80 to 716 s each on 8 vCPUs (AMD EPYC, Intel Xeon).", "r²SCAN+rVV10 single points in our DFT code, with a search for lower electronic states and Bader charges (94 atoms): 1,613 s on 16 vCPUs (Intel Xeon 6975P-C).", "the phases, bands and saddle relaxed again in r²SCAN, in our DFT code, with steps from PET-MAD (94 atoms): 2,186 s on 8 vCPUs (AMD EPYC).", "tighter r²SCAN relaxations of the phases in our DFT code (94 atoms): 286 s on 8 vCPUs (AMD EPYC).", "r²SCAN single points in our DFT code, with a search for lower electronic states (94 atoms): 335 s on 16 vCPUs (AMD EPYC 9R45).", "the phases, bands and saddle relaxed again in PBEsol, in our DFT code, with steps from PET-MAD (94 atoms): 1,397 s on 8 vCPUs (AMD EPYC).", "tighter PBEsol relaxations of the phases in our DFT code (94 atoms): 195 s on 8 vCPUs (AMD EPYC).", "PBEsol single points in our DFT code, with a search for lower electronic states (94 atoms): 193 s on 16 vCPUs (AMD EPYC 9R45).", "the phases, bands and saddle relaxed again in LDA, in our DFT code, with steps from PET-MAD (94 atoms): 1,676 s on 8 vCPUs (AMD EPYC).", "tighter LDA relaxations of the phases in our DFT code (94 atoms): 141 s on 8 vCPUs (AMD EPYC).", "LDA single points in our DFT code, with a search for lower electronic states (94 atoms): 79 s on 16 vCPUs (AMD EPYC 9R45).", "HSE06 single points in our DFT code, with a search for lower electronic states, 2 runs (94 atoms): 14 to 80 s each on one H100.", "r²SCAN+rVV10 single points in our DFT code, with a search for lower electronic states, 2 runs (94 atoms): 133 to 137 s each on 16 vCPUs (AMD EPYC)."]}